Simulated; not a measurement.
{"formula": "SrBe2N2", "space_group": "I4/mcm", "property": "relaxed structure and formation energy", "method": {"name": "r²SCAN", "program": "dft", "known_error": "On compounds other than oxides and halides in our tests, it missed measured formation enthalpies by 0.06 eV per atom and volumes by 1.6% on average. Its competing phases and elements may have used one too. Put on one zero, their energies agreed within 0.13 meV per atom in nine of ten, but about one magnetic run in fifty ended in another state."}, "notes": ["A learned potential took the relaxation's first steps, and DFT finished it. No distortion of lower symmetry was looked for, except any that an order of spins or orbitals brings, so the crystal may be unstable against one.", "The hull is built from a list of measured and predicted phases of these elements, in the same method. Most of those were relaxed by a learned potential and then loosely by DFT, which in a few left the potential's cell as it was.", "The formation energy is relative to fcc Sr (ferromagnetic in r²SCAN, unlike the real metal; the moments lower that metal by about 8 meV per Sr atom), hcp Be and N₂ molecules.", "Our list of phases has no other structure of this formula, so none was compared.", "The gap in r²SCAN is typically 20 to 30% too narrow, by our tests."], "values": {"formation_energy_eV_per_atom": -1.223, "energy_above_hull_meV_per_atom": 0, "cohesive_energy_eV_per_atom": 5.02, "band_gap_eV": 2.34, "gap_is_direct": false, "least_direct_gap_eV": 2.46, "density_g_per_cm3": 3.75, "volume_Å3_per_atom": 11.85, "magnetic_order": "none", "dimensions_of_bonding": 3, "is_polar": false, "nearest_neighbours_Å": {"Be–N": 1.62, "Sr–N": 2.81}, "neighbours": {"Sr": "8 N at 2.81 Å", "Be": "3 N (1 at 1.62 and 2 at 1.67 Å) [BeN₃ trigonal plane]", "N": "3 Be (1 at 1.62 and 2 at 1.67 Å) and 4 Sr at 2.81 Å"}, "shortest_distances_of_other_pairs_Å": {"Be–Be": 2.01, "Sr–Be": 2.91, "Sr–Sr": 3.78}, "lowest_mixture_of_other_formulas": [{"formula": "Be3N2", "space_group": "Ia-3", "share_of_atoms": 0.5, "formation_energy_eV_per_atom": -1.219, "structure_is_from": "the Materials Project"}, {"formula": "Sr2BeN2", "space_group": "I4/mmm", "share_of_atoms": 0.5, "formation_energy_eV_per_atom": -0.984, "structure_is_by_analogy": true}], "energy_above_that_mixture_meV_per_atom": -122}, "measured": ["Measured at an unlisted temperature: a = 5.621 Å and c = 7.551 Å (Angew. Chem. Int. ed. 43, 1088, 2004; COD 1535030). The relaxed volume is 0.7% smaller. In the measured cell, the relaxed fractional coordinates put every atom within 0.01 Å of its measured place.", "Measured: volume 11.93 Å³/atom (diffraction)."], "structure": {"cell": {"a": 5.598, "c": 7.564}, "sites": [["Sr", "4a", 0, 0, 0.25], ["Be", "8h", 0.127, 0.627, 0], ["N", "8h", 0.3321, 0.8321, 0]], "relaxed_in": "r²SCAN", "before_relaxation": {"source": "a measured one from the Crystallography Open Database", "space_group": "I4/mcm", "cell": {"a": 5.621, "c": 7.551}, "sites": [["Sr", "4a", 0, 0, 0.25], ["Be", "8h", 0.128, 0.628, 0], ["N", "8h", 0.333, 0.833, 0]]}}, "notes_on_the_results": {"notes": ["Through its 8 N, Sr shares faces with 2 Sr, edges with 4 Sr and 8 Be, and corners with 8 Sr and 8 Be. Through its 3 N, Be shares edges with 4 Sr and 1 Be, and corners with 4 Sr and 4 Be (Be–N–Be 143°).", "The relaxed crystal is itself among the listed phases, one from the Materials Project, and the Materials Project or the COD lists a sample in its space group.", "No moments survive from a start with parallel spins.", "The band gap is indirect, from a point near k = (0.07, 0.07, 0.94) to Γ. The least direct gap lies at a point near k = (0.05, 0.04, 0). Here k is in the reciprocal axes of the conventional cell."]}, "run_times": {"relaxation_and_ground_state": ["r²SCAN single point, 2 runs (10 atoms): 5 s (75 k-points, spin-polarised) and 6 s (7×7×7 k-mesh) on 4 vCPUs (Intel Xeon).", "r²SCAN relaxation (10 atoms, 75 k-points, 5 steps): 5 s on 4 vCPUs (Intel Xeon 6975P-C).", "r²SCAN single point with band energies, 4 runs (10 atoms, 75 k-points): from 3 s (bands at 44 k-points) to 5 s (bands at 6 k-points) on 4 vCPUs, summing to 17 s.", "Together these used 2.2 vCPU-minutes."]}}